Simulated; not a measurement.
{"formula": "Ti4V3Ni5", "space_group": "Amm2", "property": "electric field gradients and quadrupole couplings", "method": {"name": "r²SCAN", "program": "our DFT code", "known_error": "In our tests on 74 crystals, none a known magnet or with a U, 83 quadrupole couplings lay typically 10% from the measured ones, but small ones can be far off, and in four salts with nearly degenerate d orbitals Fe's Mössbauer splittings were mostly 1.6 to 3 times too large."}, "notes": ["The gradients are for atoms at rest. Vzz is the tensor's principal value of largest size. A coupling is the size of eQVzz/h, for the isotope's tabulated quadrupole moment Q (Stone, IAEA, INDC(NDS)-0833, 2021). A site's number counts its element's sites in the structure's order.", "The gradients are those of the magnetic state, whose order, uneven filling of the orbitals or slight distortion can give a site a gradient or an asymmetry that the structure's symmetry forbids. Where it makes a site's atoms differ, the largest is given. An NQR line leaves out the hyperfine field of that order, which would split it.", "The remaining notes are on the crystal's structure and ground state.", "r²SCAN can give a metal moments that are too large, or that the real one lacks, and can choose the wrong order."], "caution": "Some of these results are doubtful; see the notes after them.", "values": {"sites": {"Ti1": {"Vzz_1e21_V_per_m2": 1.45, "asymmetry": 0.94, "isotope": "49Ti", "quadrupole_coupling_size_MHz": 8.64, "highest_NQR_line_MHz": 1.68}, "Ti2": {"Vzz_1e21_V_per_m2": -1.25, "asymmetry": 0.55, "isotope": "49Ti", "quadrupole_coupling_size_MHz": 7.45, "highest_NQR_line_MHz": 1.55}, "V1": {"Vzz_1e21_V_per_m2": 1.93, "asymmetry": 0.36, "Vzz_axis": "along b", "isotope": "51V", "quadrupole_coupling_size_MHz": 2.43, "highest_NQR_line_MHz": 0.514}, "V2": {"Vzz_1e21_V_per_m2": -2.34, "asymmetry": 0.07, "Vzz_axis": "at 42° to its shortest bond (to Ni)", "isotope": "51V", "quadrupole_coupling_size_MHz": 2.94, "highest_NQR_line_MHz": 0.63}, "Ni1": {"Vzz_1e21_V_per_m2": 1.16, "asymmetry": 0.32, "isotope": "61Ni", "quadrupole_coupling_size_MHz": 4.56, "highest_NQR_line_MHz": 2.32}, "Ni2": {"Vzz_1e21_V_per_m2": -1.13, "asymmetry": 0.85, "isotope": "61Ni", "quadrupole_coupling_size_MHz": 4.44, "highest_NQR_line_MHz": 2.47}, "Ni3": {"Vzz_1e21_V_per_m2": 1.11, "asymmetry": 0.49, "isotope": "61Ni", "quadrupole_coupling_size_MHz": 4.33, "highest_NQR_line_MHz": 2.25}}}, "structure": {"cell": {"a": 7.791, "b": 4.839, "c": 8.419}, "sites": [["Ti", "4c", 0.1886, 0, 0], ["Ti", "4c", 0.3224, 0, 0.3349], ["V", "2a", 0, 0, 0.4713], ["V", "4c", 0.2519, 0, 0.6617], ["Ni", "2b", 0.5, 0, 0.8352], ["Ni", "4d", 0, 0.2469, 0.2364], ["Ni", "4e", 0.5, 0.243, 0.0794]], "relaxed_in": "r²SCAN", "starting_structure": "a guess, made by putting other elements into another crystal's structure, and relaxing or resizing it with learned potentials"}, "ground_state": {"method": "r²SCAN", "program": "our DFT code", "energy_above_hull_meV_per_atom": 43, "magnetic_order": "antiferromagnetic", "kind_of_order_is_decided_in_this_method": false}, "notes_on_the_results": {"notes": ["By Löwdin's projections, V1's d orbitals hold 4.03 electrons, and dxy + dx²−y² − (dxz + dyz)/2 − dz² is +0.07, with z along the axis of Vzz; V2's d orbitals hold 4.08 electrons, and dxy + dx²−y² − (dxz + dyz)/2 − dz² is 0.00, with z along the axis of Vzz. These counts move charge from anions to cations, so they compare only between sites with like neighbours, and to about 0.03 electron. A positive imbalance makes Vzz more positive, but uneven p orbitals, which aren't counted, often outweigh it.", "The gradient at Ni1, Ni2 and Ni3 is less sure than the known error says. In our repeats of gradients over 0.3 × 10²¹ V/m² that passed our other checks, our DFT code's and VASP's sizes differed by over a quarter at 17 of 48 sites of Ni and 12 of 44 of Ir, against 4% of all others.", "At Ti1, Ti2, Ni1, Ni2 and Ni3, a coarser mesh of k-points may change the gradient by up to a quarter, or by 0.04 × 10²¹ V/m² where it is small.", "Where the asymmetry is near 1, Vzz's sign and axis say little.", "The remaining notes are on the crystal's structure and ground state.", "The magnetic order is undecided, since the lowest states are too close to rank with confidence."]}, "run_times": {"this_property": ["Our DFT code, r²SCAN single point with electric field gradients, 2 runs (24 atoms, spin-polarised): 3.7 min (300 k-points) and 7.1 min (600 k-points) on 16 vCPUs.", "Our DFT code, r²SCAN single point (24 atoms, 300 k-points, spin-polarised): 3.5 min on 16 vCPUs (AMD EPYC).", "Together these used 3.8 vCPU-hours."]}}